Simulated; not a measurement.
{"formula": "Hf6PdCu", "space_group": "I4/mmm", "property": "Bader charges", "method": {"name": "r²SCAN, with Bader's analysis of the density", "program": "our DFT code", "known_error": "In our tests on over 100 crystals, our DFT code's and VASP's mean charges of an element differed by 0.01 e in the median, and by about 0.3 e at most, in perchlorates, where our DFT code's match a calculation with all the electrons."}, "notes": ["Sites are numbered by element in the order of the structure's list, and are given only where an element's atoms differ by 0.05 e or more.", "A Bader charge is not an oxidation state: in a salt it's usually smaller, and in an alloy it also counts how the atoms share the space.", "Our own script averages the atoms' charges, and gives any maximum of the density on a bond between two like atoms of a non-metal or metalloid to those atoms.", "Electrons between the atoms, as in an electride, count as an atom's unless the density has a maximum there.", "The values leave out spin–orbit coupling."], "structure": {"cell": {"a": 4.471, "c": 15.804}, "sites": [["Hf", "4e", 0, 0, 0.251], ["Hf", "8g", 0, 0.5, 0.1127], ["Pd", "2a", 0, 0, 0], ["Cu", "2b", 0, 0, 0.5]], "relaxed_in": "r²SCAN", "starting_structure": "a calculated one from the Alexandria database"}, "values": {"mean_charges_e": {"Hf": 0.45, "Pd": -1.61, "Cu": -1.08}, "charges_of_unlike_sites_e": {"Hf1": 0.3, "Hf2": 0.52}, "mean_basin_volumes_Å3": {"Hf": 19.5, "Pd": 22.7, "Cu": 18.3}}, "ground_state": {"method": "r²SCAN", "program": "our DFT code", "energy_above_hull_meV_per_atom": 42, "magnetic_order": "none"}, "run_times": {"this_property": ["Our DFT code, r²SCAN single point with Bader charges (8 atoms, 576 k-points): 38 s on 4 vCPUs (Intel Xeon)."]}}